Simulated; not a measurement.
{"formula": "FrFe2Te3", "space_group": "Cmcm", "property": "electric field gradients and quadrupole couplings", "method": {"name": "r²SCAN+rVV10", "program": "dft", "known_error": "In our tests on 74 crystals, none a known magnet or with a U, 83 quadrupole couplings lay typically 10% from the measured ones, but small ones can be far off, and in four salts with nearly degenerate d orbitals Fe's Mössbauer splittings were mostly 1.6 to 3 times too large."}, "notes": ["The gradients are for atoms at rest. Vzz is the tensor's principal value of largest size. A site's number counts its element's sites in the structure's order.", "Spin–orbit coupling is left out, which can move the gradients at and beside Te. In our tests it moved some heavy elements' by next to nothing, and Bi's in Bi₂Se₃ by over half.", "We haven't compared a gradient at Fr with measurement, so the known error doesn't cover it.", "The gradients are those of the magnetic state, whose order, uneven filling of the orbitals or slight distortion can give a site a gradient or an asymmetry that the structure's symmetry forbids. Where it makes a site's atoms differ, the largest is given.", "The remaining notes are on the crystal's structure and ground state.", "Nearly all the compounds of Fr from which the hull is built are copies of like elements' compounds, so a missing competing phase is likelier than usual.", "r²SCAN's large moments can open a gap in a chalcogenide or pnictide of Fe, Co or Ni that is really a metal, as FeSe is, though a real gap may also be over twice as wide.", "r²SCAN+rVV10 can choose the wrong magnetic order, or give one to a crystal that really has none."], "structure": {"cell": {"a": 10.445, "b": 12.636, "c": 6.082}, "sites": [["Fr", "4c", 0, 0.1534, 0.25], ["Fe", "8e", 0.37, 0, 0], ["Te", "4c", 0, 0.63, 0.25], ["Te", "8g", 0.2344, 0.8832, 0.25]], "relaxed_in": "r²SCAN+rVV10", "starting_structure": "a guess, made by putting other elements into another crystal's structure, with its cell estimated from like compounds, by learned potentials and a fit to DFT's volumes"}, "values": {"sites": {"Fr": {"Vzz_1e21_V_per_m2": -4.92, "asymmetry": 0.4}, "Fe": {"Vzz_1e21_V_per_m2": 4.07, "asymmetry": 0.56, "Vzz_axis": "at 34° to its shortest bond (to Te)"}, "Te1": {"Vzz_1e21_V_per_m2": -3.54, "asymmetry": 0.73}, "Te2": {"Vzz_1e21_V_per_m2": -13.4, "asymmetry": 0.31}}}, "ground_state": {"method": "r²SCAN+rVV10", "program": "dft", "energy_above_hull_meV_per_atom": 0, "magnetic_order": "antiferromagnetic"}, "notes_on_the_results": {"notes": ["By Löwdin's projections, Fe's d orbitals hold 6.55 electrons, and dxy + dx²−y² − (dxz + dyz)/2 − dz² is +0.24, with z along the axis of Vzz. These counts move charge from anions to cations, so they compare only between sites with like neighbours, and to about 0.03 electron. A positive imbalance makes Vzz more positive, but uneven p orbitals, which aren't counted, often outweigh it."]}, "run_times": {"this_property": ["r²SCAN+rVV10 single point with electric field gradients (24 atoms, 50 k-points, spin-polarised): 77 s on 16 vCPUs (Intel Xeon).", "r²SCAN+rVV10 single point (24 atoms, 50 k-points, spin-polarised): 79 s on 16 vCPUs (Intel Xeon).", "Together these used 42 vCPU-minutes."]}}